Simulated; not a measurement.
{"formula": "Hf2AuAl", "space_group": "Amm2", "property": "relaxed structure and formation energy", "method": {"name": "r²SCAN", "program": "our DFT code", "known_error": "On alloys and other crystals with few anions or none in our tests, it missed measured formation enthalpies by 0.05 eV per atom and volumes by 1.5% on average. Its competing phases and elements may have used any of our builds. Put on one zero, their energies agreed within 0.13 meV per atom in nine of ten, but about one magnetic run in fifty ended in another state."}, "notes": ["A learned potential took the relaxation's first steps, and DFT finished it. No distortion of lower symmetry was looked for, except any that an order of spins or orbitals brings, so the crystal may be unstable against one.", "The values with spin–orbit coupling rest on a further run, with no atom moved. All the others leave it out. In our tests on six compounds, our DFT code and VASP differed by 0.01 eV per atom on average in the coupling's effect on the formation energy.", "The hull is built from a list of measured and predicted phases of these elements, in the same method. Most of those were relaxed by a learned potential and then loosely by DFT, which in a few left the potential's cell as it was.", "In our tests the cohesive energies of 22 transition metals missed by 0.4 eV per atom on average, and a compound carries its elements' errors in proportion.", "The states at the Fermi level are averaged over about 0.1 eV.", "A label such as Hf1 counts that element's sites, in the structure's order.", "The formation energy is relative to hcp Hf, fcc Au and fcc Al.", "Our list of phases has no other structure of this formula, so none was compared."], "values": {"formation_energy_eV_per_atom": -0.478, "energy_above_hull_meV_per_atom": 53, "cohesive_energy_eV_per_atom": 5.41, "band_gap_eV": 0.0, "states_at_fermi_level_per_eV_per_atom": 0.79, "unenhanced_sommerfeld_coefficient_mJ_per_K2_per_mol_of_atoms": 1.87, "density_g_per_cm3": 12.52, "volume_Å3_per_atom": 19.26, "magnetic_order": "none", "formation_energy_with_spin_orbit_eV_per_atom": -0.507, "band_gap_with_spin_orbit_eV": 0.0, "states_at_fermi_level_with_spin_orbit_per_eV_per_atom": 0.78, "dimensions_of_bonding": 3, "is_polar": true, "nearest_neighbours_Å": {"Au–Al": 2.61, "Hf–Al": 2.87}, "neighbours": {"Hf1": "4 Al at 2.88 Å, 3 Au (1 at 2.92 and 2 at 3.07 Å) and 6 Hf (4 at 3.25 and 2 at 3.32 Å)", "Hf2": "3 Al (1 at 2.87 and 2 at 3.11 Å), 4 Au at 2.89 Å and 6 Hf (4 at 3.25 and 2 at 3.32 Å)", "Au": "2 Al at 2.61 Å (108° apart), 7 Hf (4 at 2.89, 1 at 2.92 and 2 at 3.07 Å) and 2 Au at 3.32 Å", "Al": "2 Au at 2.61 Å (108° apart) and 7 Hf (1 at 2.87, 4 at 2.88 and 2 at 3.11 Å)"}, "shortest_distances_of_other_pairs_Å": {"Al–Al": 3.32}, "lowest_mixture_of_other_formulas": [{"formula": "HfAu", "space_group": "P4/nmm", "share_of_atoms": 0.444, "formation_energy_eV_per_atom": -0.584, "structure_is_from": "the Materials Project"}, {"formula": "Hf4Al3", "space_group": "P6/mmm", "share_of_atoms": 0.389, "formation_energy_eV_per_atom": -0.446, "structure_is_from": "the Materials Project"}, {"formula": "Hf2AuAl3", "space_group": "R-3m", "share_of_atoms": 0.167, "formation_energy_eV_per_atom": -0.591, "structure_is_from": "the Materials Project"}], "energy_above_that_mixture_meV_per_atom": 53}, "structure": {"cell": {"a": 4.212, "b": 3.324, "c": 11.004}, "sites": [["Hf", "2a", 0, 0, 0], ["Hf", "2b", 0.5, 0, 0.3332], ["Au", "2a", 0, 0, 0.7345], ["Al", "2b", 0.5, 0, 0.5943]], "relaxed_in": "r²SCAN", "before_relaxation": {"source": "a calculated one from the Alexandria database", "space_group": "Amm2", "cell": {"a": 4.238, "b": 3.32, "c": 11.096}, "sites": [["Hf", "2a", 0, 0, 0], ["Hf", "2b", 0.5, 0, 0.3362], ["Au", "2a", 0, 0, 0.7357], ["Al", "2b", 0.5, 0, 0.5955]]}}, "notes_on_the_results": {"notes": ["No lower state came from starting with parallel or opposed spins."]}, "run_times": {"relaxation_and_ground_state": ["The learned potential PET-MAD, first guess at the structure, which DFT may not use (4 atoms): 7 s on 4 vCPUs (AMD EPYC).", "Our DFT code, r²SCAN single point, 14 runs: from 13 s (4 atoms, 480 k-points, light settings) to 68 s (8 atoms, 240 k-points, spin-polarised, light settings) on 4 vCPUs (Intel Xeon), summing to 8.2 min.", "Our DFT code, r²SCAN single point, 2 runs (8 atoms, 270 k-points, spin-polarised, light settings): 32 to 50 s each on 16 vCPUs (Intel Xeon).", "Our DFT code, r²SCAN relaxation (4 atoms, 480 k-points, 5 steps): 15 s on 4 vCPUs (Intel Xeon).", "Our DFT code, r²SCAN relaxation (4 atoms, 3,000 k-points, 5 steps): 29 s on 16 vCPUs (Intel Xeon).", "Our DFT code, r²SCAN single point with band energies (4 atoms, 576 k-points, bands at 428 k-points): 28 s on 4 vCPUs (Intel Xeon).", "Our DFT code, r²SCAN single point with density of states (4 atoms, 1,944 k-points): 44 s on 4 vCPUs (Intel Xeon).", "Our DFT code, r²SCAN+SOC single point with density of states (4 atoms, 1,944 k-points): 38 s on 16 vCPUs (Intel Xeon).", "Together these used 79 vCPU-minutes."]}}